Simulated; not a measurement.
{"formula": "SrAc3Fe4O12", "space_group": "Amm2", "property": "band gap", "method": {"name": "HSE06, without phonons or spin–orbit coupling", "program": "dft", "known_error": "In our tests HSE06 left no gap in two magnets that are measured to have one of about 1 eV or more."}, "notes": ["The calculation keeps the crystal's symmetry, so it could miss a gap that needs orbitals or charges to order, or atoms to pair.", "The remaining notes are on the crystal's structure and ground state.", "r²SCAN+U can choose the wrong magnetic order, or give one to a crystal that really has none."], "caution": "The crystal's structure or ground state is in some doubt; see the notes after the results.", "values": {"band_gap_eV": 0.0, "sizes_of_the_largest_moments_within_atomic_spheres_μB": {"Fe": 3.85, "O": 0.12}}, "structure": {"cell": {"a": 7.88, "b": 7.83, "c": 8.036}, "sites": [["Sr", "2a", 0, 0, 0], ["Fe", "8f", 0.2457, 0.2497, 0.2506], ["Ac", "2a", 0, 0, 0.5008], ["Ac", "2b", 0.5, 0, 0.0001], ["Ac", "2b", 0.5, 0, 0.5013], ["O", "4c", 0.2245, 0, 0.7504], ["O", "4c", 0.2816, 0, 0.2503], ["O", "4d", 0, 0.2199, 0.2504], ["O", "4e", 0.5, 0.2226, 0.7512], ["O", "8f", 0.2527, 0.2456, 0.5006]], "relaxed_in": "r²SCAN+U (U = 2.5 eV on Fe)", "starting_structure": "a guess, made by putting other elements into another crystal's structure, and relaxing or resizing it with learned potentials"}, "ground_state": {"method": "r²SCAN+U", "program": "dft", "energy_above_hull_meV_per_atom": 5, "band_gap_eV": 0.0, "band_gap_with_spin_orbit_eV": 0.0, "magnetic_order": "antiferromagnetic", "kind_of_order_is_decided_in_this_method": false}, "notes_on_the_results": {"notes": ["The remaining notes are on the crystal's structure and ground state.", "The crystal's relaxation began in space group Pmm2 with 20 atoms in the primitive cell, and didn't keep that symmetry.", "The magnetic order is undecided, since the lowest states are too close to rank with confidence.", "The ground state's Fermi level lies about 0.6 eV below a gap of about 1.1 eV, with 2 holes between them for every 40 atoms.", "The crystal comes out as a metal with its U, which suits insulators: a U favours moments, and an order of charges or orbitals that would open a gap can be missed."]}, "run_times": {"this_property": ["HSE06 single point with band energies, 2 runs (40 atoms, 12 k-points, bands at 2 k-points, spin-polarised): 2.9 to 3.8 min each on 32 vCPUs (Intel Xeon).", "PBEsol+U single point, 2 runs (40 atoms, 6 k-points, spin-polarised): 59 to 96 s each on 4 vCPUs (Intel Xeon).", "PBEsol+U search for the lowest filling of the orbitals (40 atoms, 6 k-points, spin-polarised, light settings): 43 s on 4 vCPUs (Intel Xeon).", "Together these used 3.8 vCPU-hours."]}}